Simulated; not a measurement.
{"formula": "TiNbC2", "space_group": "P4/mmm", "property": "relaxed structure and formation energy", "method": {"name": "r²SCAN", "program": "dft", "known_error": "On alloys and other crystals with few anions or none in our tests, it missed measured formation enthalpies by 0.05 eV per atom and volumes by 1.5% on average. Its competing phases and elements may have used any of our builds. Put on one zero, their energies agreed within 0.13 meV per atom in nine of ten, but about one magnetic run in fifty ended in another state."}, "notes": ["A learned potential took the relaxation's first steps, and DFT finished it. No distortion of lower symmetry was looked for, except any that an order of spins or orbitals brings, so the crystal may be unstable against one.", "The hull is built from a list of measured and predicted phases of these elements, in the same method. Most of those were relaxed by a learned potential and then loosely by DFT, which in a few left the potential's cell as it was.", "In our tests the cohesive energies of 22 transition metals missed by 0.4 eV per atom on average, and a compound carries its elements' errors in proportion.", "The states at the Fermi level are averaged over about 0.1 eV.", "A label such as C1 counts that element's sites, in the structure's order.", "The formation energy is relative to ω-Ti (lower in r²SCAN than its usual form), bcc Nb and graphite."], "caution": "Some of these results are doubtful; see the notes after them.", "structure": {"cell": {"a": 3.123, "c": 4.401}, "sites": [["Ti", "1a", 0, 0, 0], ["Nb", "1d", 0.5, 0.5, 0.5], ["C", "1b", 0, 0, 0.5], ["C", "1c", 0.5, 0.5, 0]], "relaxed_in": "r²SCAN", "before_relaxation": {"source": "a calculated one from the Open Quantum Materials Database", "space_group": "P4/mmm", "cell": {"a": 3.129, "c": 4.416}, "sites": [["Ti", "1a", 0, 0, 0], ["Nb", "1d", 0.5, 0.5, 0.5], ["C", "1b", 0, 0, 0.5], ["C", "1c", 0.5, 0.5, 0]]}}, "values": {"formation_energy_eV_per_atom": -0.84, "energy_above_hull_meV_per_atom": 7, "cohesive_energy_eV_per_atom": 7.43, "band_gap_eV": 0.0, "states_at_fermi_level_per_eV_per_atom": 0.3, "unenhanced_sommerfeld_coefficient_mJ_per_K2_per_mol_of_atoms": 0.71, "density_g_per_cm3": 6.37, "volume_Å3_per_atom": 10.73, "magnetic_order": "none", "dimensions_of_bonding": 3, "is_polar": false, "nearest_neighbours_Å": {"Nb–C": 2.2, "Ti–C": 2.2}, "neighbours": {"Ti": "6 C (2 at 2.20 and 4 at 2.21 Å), 8 Nb at 3.12 Å and 4 Ti at 3.12 Å [TiC₆ octahedron]", "Nb": "6 C (2 at 2.20 and 4 at 2.21 Å), 8 Ti at 3.12 Å and 4 Nb at 3.12 Å [NbC₆ octahedron]", "C1": "2 Ti at 2.20 Å and 4 Nb at 2.21 Å", "C2": "2 Nb at 2.20 Å and 4 Ti at 2.21 Å"}, "lowest_mixture_of_other_formulas": [{"formula": "TiNb2C3", "space_group": "C2/m", "share_of_atoms": 0.5, "formation_energy_eV_per_atom": -0.78, "structure_is_from": "Alexandria"}, {"formula": "Ti2NbC3", "space_group": "Pnma", "share_of_atoms": 0.5, "formation_energy_eV_per_atom": -0.9, "structure_is_from": "Alexandria"}], "energy_above_that_mixture_meV_per_atom": 0}, "notes_on_the_results": {"notes": ["Through its 6 C, Ti shares edges with 4 Ti and 8 Nb, and corners with 6 Ti (Ti–C–Ti 180°). Through its 6 C, Nb shares edges with 8 Ti and 4 Nb, and corners with 6 Nb (Nb–C–Nb 180°).", "The crystal lies 7 meV per atom above another structure of this formula, one from our own calculations in space group I4_1/amd. That structure has a formation energy of −0.846 eV per atom and 10.7 Å³ per atom, and is listed with 8 atoms in its primitive cell. On its own mesh of k-points, that structure's gap is zero in r²SCAN.", "No lower state came from starting with parallel spins."]}, "run_times": {"relaxation_and_ground_state": ["The learned potential PET-MAD, first guess at the structure, which DFT may not use (4 atoms): 9 s on 4 vCPUs (Intel Xeon).", "r²SCAN single point, 4 runs (4 atoms): from 3 s (192 k-points, spin-polarised) to 8 s (720 k-points, spin-polarised, light settings) on 4 vCPUs (AMD EPYC), summing to 18 s.", "r²SCAN relaxation (4 atoms, 864 k-points, 6 steps): 9 s on 4 vCPUs (AMD EPYC).", "r²SCAN relaxation (4 atoms, 4,840 k-points, 6 steps): 9 s on 16 vCPUs (AMD EPYC).", "r²SCAN single point with band energies (4 atoms, 972 k-points, bands at 414 k-points): 6 s on 4 vCPUs (AMD EPYC).", "Together these used 5.2 vCPU-minutes."]}}